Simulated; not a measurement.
{"material": "amorphous SiO₂/largely crystalline HfO₂ with an oxide layer of 50% Tb and 50% Tm", "family": "dipole layers between amorphous silica and largely crystalline hafnia", "design": {"dopant": "Tb", "codopant": "Tm", "share": 50}, "added_cations_1e14_per_cm2": {"Tb": 3.63, "Tm": 3.63}, "method": "Learned potentials made this structure. NEP89 quenched the two films, and PET-MAD relaxed them, and then, with every mass set to 25 u, melted the middle of the stack at 5000 K, held it at 3200 K for 4.5 ps, cooled it to 1400 K in 9 ps and then to 100 K, and relaxed it. r²SCAN in our DFT code at 500 eV (PAW, Γ point, dipole correction) then relaxed it for up to 12 steps, towards 0.12 eV/Å. Atoms tagged 0 stayed where the potentials put them, and those tagged 2 moved as one body. The undoped stacks' and crystalline oxides' values were calculated beforehand in our DFT code, with the same PAW files. A threshold shift is the vacuum step of a blank, which is the same stack with a layer of HfO₂, less this stack's. The learned potential is poor for open 4f shells, so it melted Y in place of Tb, and only the DFT relaxation tells the two apart. There Tb is trivalent, with its 4f electrons held in the core, so their levels are left out of the gap. The learned potential is poor for open 4f shells, so it melted Lu in place of Tm, and only the DFT relaxation tells the two apart. There Tm is trivalent, with its 4f electrons held in the core, so their levels are left out of the gap.", "check_against_measurements": "This method missed its check: for six elements, differences between mean shifts were 0.32 V off, where 0.25 was allowed and predicting no change gives 0.44. That supports a large change's direction, and not its size. The other quantities are unchecked. No measured shift was compared for Tb. No measured shift was compared for Tm.", "limits": "There is no silicon channel, gate metal or fixed charge, and the layer was put at the interface by hand. The potentials have no explicit long-range electrostatics. PET-MAD's energies favour large dipoles more than r²SCAN's do, so it probably exaggerates differences between layers. The slab's free faces can set its gap. The melt's height is fixed by an assumed volume for each oxide, which the added thickness mostly repeats.", "note": "This is one small glass. Its step scatters from glass to glass by 0.6 to 1.2 V, depending on the layer, so only the mean of many is a prediction. A state's shares are as our DFT code divides it among the atoms, and another division would give other shares.", "caution": "Some of these results are doubtful; see the notes after them.", "zero_of_the_shifts": "The blank only adds HfO₂ to HfO₂, which should shift nothing, yet its vacuum step lies 0.26 ± 0.05 V from that of the stack with no layer, for an unknown cause. So the zero of these shifts is unsure by about that much, and those from the blank were mostly more negative than the measured ones.", "threshold_shift_of_all_cells_V": {"mean": -0.295, "standard_error": 0.077, "cells": 128, "mean_from_the_stack_with_no_layer": -0.03}, "r2SCAN": {"vacuum_step_hafnia_less_silica_eV": -1.82, "slab_gap_eV": 3.796, "highest_filled_state_shares": {"O": 0.93, "Si": 0.02, "Hf": 0.03, "Tb": 0.01, "Tm": 0.01}, "lowest_empty_state_shares": {"O": 0.47, "Si": 0.0, "Hf": 0.52, "Tb": 0.0, "Tm": 0.0}, "threshold_shift_V": 0.359, "largest_force_left_eV_per_angstrom": 0.219, "dopants": {"Tb": {"effective_coordination_number": 5.77, "oxygen_bond_angstrom": 2.323, "share_of_its_oxygens_on_Si": 0.57, "share_of_its_oxygens_on_Hf": 0.43}, "Tm": {"effective_coordination_number": 5.15, "oxygen_bond_angstrom": 2.206, "share_of_its_oxygens_on_Si": 0.42, "share_of_its_oxygens_on_Hf": 0.58}}, "Si_O_Si_bridges": 41, "oxygens_on_one_Si": 15, "O_O_bonds": 0}, "structure_from_the_learned_potentials": {"cell_angstrom": [10.5, 10.5, 29.0], "elements": "O Si O O O O O O O O O O O Si Si Si O O Si Si O O O O Si Si O Si Si O Si O Si O O O O Si O Si Si O O O Si O O O O O Si O O O O O O O Si O Si O Si O O Si Si Si Si O O O Hf O O Hf Hf O O O O O O O O O O O O Hf O O O Hf O Hf O O O O O O Hf O Hf O O Hf Hf Hf O O Hf O O O Hf Hf O O O O Hf O Hf Hf O Hf O Hf O Hf O O Hf Hf O O O Hf O O O Hf O O O O O O O Tb Tm O Tb O Tm O Tm Tb Tb O Tm O", "tags": "01100111000100001100110111110001100100111000001010010110000111100011001111121122222111212221111211212221112211212222112211212122112221122211121211111111111111111111", "positions_angstrom": [[9.02, 7.674, 6.07], [1.355, 8.562, 10.97], [2.66, 7.514, 10.904], [6.569, 7.898, 8.68], [5.704, 0.952, 7.722], [7.485, 6.648, 16.497], [6.318, 4.33, 12.463], [2.621, 1.623, 9.926], [7.184, 9.766, 6.132], [5.627, 4.313, 5.504], [6.888, 3.154, 7.388], [3.646, 3.196, 11.869], [9.786, 10.264, 6.03], [10.114, 6.482, 6.408], [3.222, 9.884, 6.35], [6.782, 3.162, 5.76], [7.203, 9.934, 16.076], [2.616, 5.15, 14.863], [4.653, 4.762, 6.77], [9.652, 3.538, 6.044], [5.623, 6.006, 10.411], [8.9, 8.02, 13.314], [3.261, 10.345, 7.902], [5.891, 2.428, 9.773], [5.74, 5.777, 12.032], [1.784, 6.615, 9.824], [1.711, 9.836, 10.089], [3.558, 6.459, 14.358], [9.175, 4.836, 8.666], [6.327, 1.685, 5.27], [5.993, 0.391, 6.198], [7.127, 0.014, 9.713], [5.706, 0.11, 13.009], [0.166, 2.249, 5.903], [3.303, 5.57, 6.345], [1.711, 5.035, 10.044], [5.41, 5.811, 7.735], [2.508, 6.942, 6.762], [2.519, 7.58, 13.955], [6.537, 1.206, 10.654], [7.617, 9.021, 9.335], [2.224, 7.022, 8.355], [3.272, 8.268, 6.27], [9.987, 6.098, 8.0], [8.67, 9.215, 6.56], [1.891, 0.118, 5.729], [8.061, 8.39, 10.777], [4.352, 3.371, 7.606], [5.32, 0.445, 11.474], [10.084, 5.055, 5.598], [0.534, 0.724, 6.432], [9.717, 4.396, 10.121], [1.067, 7.062, 6.05], [0.973, 2.992, 11.563], [5.83, 1.508, 13.825], [8.748, 9.251, 8.182], [8.274, 3.358, 5.188], [9.363, 3.619, 7.628], [5.638, 2.512, 8.195], [2.255, 1.25, 12.786], [7.654, 8.25, 12.34], [4.395, 5.783, 13.076], [0.532, 4.49, 11.08], [4.597, 10.316, 5.63], [0.81, 0.624, 8.062], [6.348, 6.304, 8.935], [2.446, 2.225, 11.468], [2.324, 4.295, 16.29], [2.168, 0.381, 8.952], [7.698, 5.417, 8.93], [4.62, 9.726, 13.799], [0.402, 7.49, 10.172], [1.083, 9.65, 16.582], [3.605, 6.069, 19.922], [7.207, 8.79, 20.156], [2.026, 0.744, 23.379], [1.98, 10.048, 19.661], [0.283, 3.926, 20.002], [3.775, 7.143, 23.81], [3.775, 9.95, 23.751], [7.274, 9.952, 23.759], [7.277, 1.893, 23.809], [3.775, 4.7, 23.756], [3.958, 0.811, 19.539], [5.602, 3.68, 18.057], [3.928, 3.547, 20.079], [9.015, 4.747, 21.803], [0.156, 0.971, 19.859], [9.024, 7.468, 21.995], [9.024, 0.746, 23.381], [5.524, 9.995, 21.797], [0.633, 0.284, 14.881], [8.657, 1.553, 14.773], [5.642, 10.168, 19.636], [7.321, 0.628, 19.068], [2.026, 5.995, 23.383], [9.367, 3.705, 13.472], [4.58, 6.812, 15.566], [9.014, 9.996, 21.797], [0.332, 8.94, 20.198], [7.273, 4.702, 23.764], [5.524, 4.746, 21.802], [5.526, 0.745, 23.383], [5.242, 1.021, 17.09], [5.572, 4.881, 19.683], [2.042, 8.525, 18.167], [3.775, 1.891, 23.809], [0.276, 3.331, 22.283], [0.302, 2.05, 18.214], [2.216, 4.596, 19.603], [2.023, 4.742, 21.801], [9.004, 8.541, 18.237], [3.777, 8.58, 22.28], [2.026, 2.216, 21.991], [5.525, 7.468, 21.998], [2.023, 9.991, 21.796], [3.724, 7.483, 18.542], [8.793, 4.356, 19.625], [0.273, 9.95, 23.749], [0.276, 7.143, 23.809], [3.755, 8.786, 20.118], [9.006, 3.122, 18.062], [0.276, 8.58, 22.279], [2.904, 9.657, 15.824], [7.275, 3.336, 22.286], [9.092, 9.982, 19.559], [7.277, 7.144, 23.811], [3.776, 3.332, 22.283], [7.146, 3.51, 20.228], [7.635, 2.92, 13.446], [0.277, 1.891, 23.808], [9.024, 5.997, 23.386], [5.528, 2.218, 21.997], [5.416, 6.31, 18.234], [7.307, 7.594, 18.151], [5.526, 5.996, 23.387], [9.025, 2.22, 21.995], [0.274, 4.701, 23.754], [5.374, 8.808, 18.059], [4.088, 2.3, 18.09], [2.143, 2.984, 18.423], [2.025, 7.465, 21.993], [2.391, 5.372, 17.591], [7.275, 8.585, 22.283], [9.73, 0.487, 17.378], [7.647, 5.923, 19.325], [6.571, 7.076, 12.555], [0.478, 5.505, 12.296], [6.507, 3.705, 15.047], [3.637, 3.297, 16.209], [1.814, 0.605, 17.903], [8.918, 9.762, 14.806], [2.414, 9.857, 13.734], [7.104, 9.689, 12.995], [7.529, 1.484, 16.903], [0.01, 8.309, 15.566], [0.233, 2.36, 14.243], [7.578, 1.803, 11.718], [5.967, 5.288, 16.327], [0.344, 7.051, 13.701], [4.519, 3.366, 13.773], [0.89, 8.93, 12.452], [5.073, 9.685, 15.988], [0.961, 3.416, 16.035]]}, "structure_after_r2SCAN": {"cell_angstrom": [10.5, 10.5, 29.0], "elements": "O Si O O O O O O O O O O O Si Si Si O O Si Si O O O O Si Si O Si Si O Si O Si O O O O Si O Si Si O O O Si O O O O O Si O O O O O O O Si O Si O Si O O Si Si Si Si O O O Hf O O Hf Hf O O O O O O O O O O O O Hf O O O Hf O Hf O O O O O O Hf O Hf O O Hf Hf Hf O O Hf O O O Hf Hf O O O O Hf O Hf Hf O Hf O Hf O Hf O O Hf Hf O O O Hf O O O Hf O O O O O O O Tb Tm O Tb O Tm O Tm Tb Tb O Tm O", "tags": "01100111000100001100110111110001100100111000001010010110000111100011001111121122222111212221111211212221112211212222112211212122112221122211121211111111111111111111", "positions_angstrom": [[9.02, 7.674, 6.07], [1.282, 8.542, 10.896], [2.581, 7.486, 10.875], [6.569, 7.898, 8.68], [5.704, 0.952, 7.722], [7.489, 6.621, 15.875], [6.317, 4.244, 12.397], [2.682, 1.681, 9.816], [7.184, 9.766, 6.132], [5.627, 4.313, 5.504], [6.888, 3.154, 7.388], [3.714, 3.551, 11.556], [9.786, 10.264, 6.03], [10.114, 6.482, 6.408], [3.222, 9.884, 6.35], [6.782, 3.162, 5.76], [7.434, 9.98, 15.767], [2.334, 5.476, 14.712], [4.653, 4.762, 6.77], [9.652, 3.538, 6.044], [5.602, 5.992, 10.403], [9.015, 7.888, 13.235], [3.261, 10.345, 7.902], [5.958, 2.453, 9.753], [5.763, 5.717, 12.009], [1.727, 6.587, 9.785], [1.767, 9.884, 10.154], [3.516, 6.56, 14.266], [9.175, 4.836, 8.666], [6.327, 1.685, 5.27], [5.993, 0.391, 6.198], [7.174, -0.041, 9.685], [5.831, -0.081, 12.775], [0.166, 2.249, 5.903], [3.303, 5.57, 6.345], [1.64, 4.993, 9.9], [5.41, 5.811, 7.735], [2.508, 6.942, 6.762], [2.642, 7.727, 13.671], [6.62, 1.198, 10.547], [7.648, 8.966, 9.32], [2.224, 7.022, 8.355], [3.272, 8.268, 6.27], [9.987, 6.098, 8.0], [8.67, 9.215, 6.56], [1.891, 0.118, 5.729], [8.161, 8.245, 10.682], [4.352, 3.371, 7.606], [5.362, 0.506, 11.351], [10.084, 5.055, 5.598], [0.534, 0.724, 6.432], [9.684, 4.342, 10.121], [1.067, 7.062, 6.05], [1.059, 2.971, 11.528], [5.868, 1.168, 13.82], [8.748, 9.251, 8.182], [8.274, 3.358, 5.188], [9.363, 3.619, 7.628], [5.638, 2.512, 8.195], [2.794, 1.513, 12.66], [7.791, 8.096, 12.248], [4.545, 5.757, 13.227], [0.532, 4.467, 11.015], [4.597, 10.316, 5.63], [0.81, 0.624, 8.062], [6.348, 6.304, 8.935], [2.634, 2.422, 11.28], [2.371, 4.391, 16.038], [2.168, 0.381, 8.952], [7.698, 5.417, 8.93], [4.768, 9.39, 13.361], [0.353, 7.512, 10.048], [1.352, 9.929, 16.131], [3.864, 6.103, 19.411], [7.403, 8.766, 19.616], [2.248, 0.721, 22.843], [2.264, 10.049, 19.18], [0.524, 3.853, 19.466], [3.998, 7.12, 23.274], [3.997, 9.927, 23.215], [7.496, 9.929, 23.223], [7.499, 1.87, 23.273], [3.998, 4.677, 23.22], [4.199, 0.845, 19.23], [5.675, 3.655, 17.589], [4.051, 3.537, 19.576], [9.238, 4.724, 21.267], [0.434, 0.981, 19.376], [9.247, 7.445, 21.459], [9.247, 0.723, 22.845], [5.746, 9.972, 21.261], [0.82, 0.412, 14.39], [8.859, 1.614, 14.447], [5.883, 10.134, 19.086], [7.576, 0.632, 18.605], [2.248, 5.972, 22.847], [9.434, 3.821, 13.143], [4.384, 6.963, 15.598], [9.237, 9.973, 21.261], [0.582, 8.917, 19.657], [7.496, 4.68, 23.228], [5.747, 4.724, 21.266], [5.749, 0.722, 22.847], [5.398, 0.998, 16.821], [5.777, 4.857, 19.157], [2.349, 8.716, 17.589], [3.998, 1.868, 23.273], [0.499, 3.308, 21.747], [0.536, 2.162, 17.798], [2.441, 4.72, 19.153], [2.246, 4.719, 21.265], [9.182, 8.544, 17.698], [4.0, 8.558, 21.744], [2.249, 2.193, 21.455], [5.748, 7.445, 21.462], [2.245, 9.968, 21.26], [3.902, 7.417, 17.86], [9.011, 4.38, 19.117], [0.496, 9.927, 23.213], [0.499, 7.12, 23.273], [3.975, 8.772, 19.58], [9.205, 3.11, 17.589], [0.498, 8.557, 21.743], [3.154, 10.067, 15.309], [7.498, 3.313, 21.75], [9.331, 9.97, 19.007], [7.499, 7.121, 23.275], [3.999, 3.309, 21.747], [7.362, 3.533, 19.694], [7.785, 2.94, 13.25], [0.5, 1.868, 23.272], [9.247, 5.974, 22.85], [5.75, 2.195, 21.461], [5.677, 6.294, 17.773], [7.484, 7.606, 17.523], [5.749, 5.973, 22.851], [9.248, 2.197, 21.459], [0.497, 4.678, 23.218], [5.57, 8.784, 17.516], [4.137, 2.197, 17.743], [2.353, 3.315, 17.688], [2.248, 7.442, 21.457], [2.479, 5.638, 17.244], [7.498, 8.562, 21.747], [10.114, 0.519, 16.953], [7.948, 5.927, 18.685], [6.694, 6.947, 12.51], [0.61, 5.533, 12.168], [6.729, 3.424, 14.964], [3.813, 3.636, 15.63], [2.254, 0.877, 17.511], [9.158, 9.824, 14.481], [2.598, 9.918, 13.281], [7.268, 9.605, 12.74], [7.609, 1.662, 16.46], [0.269, 8.493, 15.344], [0.375, 2.485, 13.874], [7.678, 1.754, 11.603], [5.944, 5.218, 15.854], [0.504, 6.989, 13.704], [4.558, 3.036, 13.501], [0.814, 8.941, 12.362], [5.295, 9.762, 15.53], [1.04, 3.47, 15.671]]}, "notes_on_the_results": {"known_limit": "Where our DFT code holds a lanthanide's 4f shell in the core, it uses pslibrary's PAW files with an added f projector. That projector was set by agreement with VASP, so a repeat in VASP isn't wholly independent. "}, "run_times": ["melt and quench of 2 cells with the learned potential PET-MAD, 64 runs (164 atoms): 1,967 to 5,433 s each on 4 vCPUs (AMD EPYC, Intel Xeon).", "r²SCAN relaxation in our DFT code, 128 runs (164 atoms): 155 to 978 s each on 16 vCPUs (AMD EPYC, Intel Xeon).", "HSE06 single point in our DFT code, 4 runs (164 atoms): 608 to 1,750 s each on 16 vCPUs (AMD EPYC, Intel Xeon)."]}